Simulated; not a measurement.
{"formula": "C15H18FeLiN", "space_group": "P-1", "property": "relaxed structure and formation energy", "method": {"name": "r²SCAN+rVV10", "program": "dft", "known_error": "On molecular and organic crystals with hydrogen in our tests, none with a Hubbard U, it put 14 formation energies 0.1 eV per atom below their measured enthalpies, and made volumes 5% too small, on average. Its competing phases and elements may have used any of our builds. Put on one zero, their energies agreed within 0.13 meV per atom in nine of ten, but about one magnetic run in fifty ended in another state."}, "notes": ["The hull is built from a list of measured and predicted phases of these elements, in the same method. Most of those were relaxed by a learned potential and then loosely by DFT, which in a few left the potential's cell as it was.", "In our tests the cohesive energies of 22 transition metals missed by 0.4 eV per atom on average, and a compound carries its elements' errors in proportion.", "The formation energy leaves out zero-point energy, which matters with so much hydrogen.", "The cohesive energy is relative to free atoms, and not to free molecules.", "An organic compound can lie far above the hull and still keep, since its bonds change only over high barriers.", "The groups are judged by their atoms' distances, and leave out bonds to metals.", "A label such as C1 counts that element's sites, in the structure's order.", "Our list of phases has no other structure of this formula, so none was compared.", "In a crystal of molecules, the gap in r²SCAN+rVV10 was typically 35 to 45% narrower than by G₀W₀ in our tests."], "structure": {"cell": {"a": 7.289, "b": 9.165, "c": 9.719, "alpha": 95.27, "beta": 109.15, "gamma": 101.38}, "sites": [["Li", "2i", 0.064, 0.1141, 0.464], ["Fe", "2i", 0.3115, 0.2624, 0.7478], ["C", "2i", 0.0198, 0.2491, 0.727], ["C", "2i", 0.0409, 0.2142, 0.1857], ["C", "2i", 0.0371, 0.1037, 0.6708], ["C", "2i", 0.1225, 0.6506, 0.6908], ["C", "2i", 0.1507, 0.3003, 0.8773], ["C", "2i", 0.1875, 0.0675, 0.7944], ["C", "2i", 0.2539, 0.1853, 0.9204], ["C", "2i", 0.2591, 0.924, 0.7851], ["C", "2i", 0.3883, 0.6629, 0.1672], ["C", "2i", 0.3991, 0.9227, 0.6959], ["C", "2i", 0.4129, 0.9471, 0.2505], ["C", "2i", 0.4124, 0.3932, 0.6152], ["C", "2i", 0.4298, 0.2411, 0.5873], ["C", "2i", 0.4506, 0.7957, 0.2767], ["C", "2i", 0.4745, 0.5477, 0.2326], ["N", "2i", 0.0768, 0.7967, 0.7172], ["H", "2i", -0.0161, 0.5626, 0.6555], ["H", "2i", 0.0413, 0.7571, 0.9211], ["H", "2i", 0.0788, 0.6869, 0.3354], ["H", "2i", 0.0781, 0.1071, 0.164], ["H", "2i", 0.1787, 0.3026, 0.2384], ["H", "2i", 0.1695, 0.4058, 0.946], ["H", "2i", 0.1853, 0.6459, 0.6037], ["H", "2i", 0.2267, 0.624, 0.7908], ["H", "2i", 0.2998, 0.6554, 0.0521], ["H", "2i", 0.313, 0.9208, 0.5791], ["H", "2i", 0.3413, 0.9072, 0.8981], ["H", "2i", 0.3101, 0.9722, 0.305], ["H", "2i", 0.3677, 0.1895, 0.0266], ["H", "2i", 0.3318, 0.4531, 0.5344], ["H", "2i", 0.3326, 0.9411, 0.1322], ["H", "2i", 0.3693, 0.1669, 0.481], ["H", "2i", 0.4486, 0.8174, 0.7009], ["H", "2i", 0.46, 0.4368, 0.1756]], "relaxed_in": "r²SCAN+rVV10", "before_relaxation": {"source": "a measured one from the Crystallography Open Database", "space_group": "P-1", "cell": {"a": 7.444, "b": 9.299, "c": 9.96, "alpha": 95.32, "beta": 108.51, "gamma": 102.23}, "sites": [["Li", "2i", 0.0574, 0.1141, 0.4629], ["Fe", "2i", 0.3126, 0.2637, 0.7474], ["C", "2i", 0.0249, 0.2461, 0.7266], ["C", "2i", 0.0388, 0.2118, 0.1893], ["C", "2i", 0.0409, 0.1033, 0.669], ["C", "2i", 0.1244, 0.6545, 0.6926], ["C", "2i", 0.1481, 0.2952, 0.8722], ["C", "2i", 0.1857, 0.0678, 0.7899], ["C", "2i", 0.2472, 0.1826, 0.9136], ["C", "2i", 0.2572, 0.9272, 0.7814], ["C", "2i", 0.3907, 0.6616, 0.1693], ["C", "2i", 0.3951, 0.9284, 0.6937], ["C", "2i", 0.4188, 0.9425, 0.2527], ["C", "2i", 0.4198, 0.3954, 0.6205], ["C", "2i", 0.4348, 0.2457, 0.5924], ["C", "2i", 0.4528, 0.7919, 0.2769], ["C", "2i", 0.472, 0.5471, 0.2323], ["N", "2i", 0.0783, 0.7994, 0.7156], ["H", "2i", 0.0037, 0.574, 0.6623], ["H", "2i", 0.0381, 0.7675, 0.9033], ["H", "2i", 0.0586, 0.6992, 0.3268], ["H", "2i", 0.0741, 0.1174, 0.1742], ["H", "2i", 0.1583, 0.293, 0.2339], ["H", "2i", 0.162, 0.3861, 0.931], ["H", "2i", 0.1839, 0.6535, 0.6178], ["H", "2i", 0.2163, 0.6397, 0.7824], ["H", "2i", 0.309, 0.6525, 0.0722], ["H", "2i", 0.321, 0.9325, 0.5927], ["H", "2i", 0.3281, 0.9139, 0.8812], ["H", "2i", 0.3282, 0.9641, 0.3015], ["H", "2i", 0.3373, 0.1833, 0.0061], ["H", "2i", 0.3498, 0.4471, 0.5526], ["H", "2i", 0.3535, 0.9383, 0.1484], ["H", "2i", 0.3791, 0.1817, 0.5016], ["H", "2i", 0.4342, 0.833, 0.6942], ["H", "2i", 0.4562, 0.4499, 0.1839]]}}, "values": {"formation_energy_eV_per_atom": -0.031, "energy_above_hull_meV_per_atom": 184, "cohesive_energy_eV_per_atom": 4.73, "band_gap_eV": 3.05, "gap_is_direct": true, "least_direct_gap_eV": 3.05, "density_g_per_cm3": 1.54, "volume_Å3_per_atom": 8.23, "magnetic_order": "none", "covalent_groups_of_non_metals_per_formula_unit": {"C15H18N": 1}, "dimensions_of_bonding": 0, "is_polar": false, "nearest_neighbours_Å": {"C–H": 1.08, "C–C": 1.43, "C–N": 1.46, "Fe–C": 1.99, "Li–N": 2.06}, "neighbours": {"Li": "1 N at 2.06 Å and 3 C (1 at 2.09, 1 at 2.13 and 1 at 2.51 Å) [LiNC₃, with angles of 89 to 134°; 2 more C at 2.70 to 2.73 Å]", "Fe": "10 C at 1.99 to 2.08 Å", "C1, C5, C7, C9, C12 and C15": "1 H at 1.08 Å, 2 C at 1.43 to 1.44 Å (C–C–C 107 to 111°) and 1 Fe at 2.01 to 2.05 Å", "C2 and C4": "3 H at 1.09 to 1.10 Å and 1 N at 1.46 to 1.47 Å", "C3": "2 C at 1.44 and 1.45 Å (104° apart), 1 Fe at 2.08 Å and 2 Li at 2.09 and 2.13 Å", "C6 and C14": "3 C at 1.43 to 1.51 Å and 1 Fe at 1.99 to 2.00 Å", "C8": "1 H at 1.11 Å, 1 N at 1.49 Å and 2 C at 1.51 and 1.54 Å", "C10 and C11": "2 H at 1.09 to 1.10 Å (105 to 106° apart) and 2 C at 1.49 to 1.54 Å (C–C–C 115°)", "C13": "1 H at 1.09 Å, 2 C at 1.43 and 1.44 Å (C–C–C 109°), 1 Fe at 2.03 Å and 1 Li at 2.51 Å", "N": "3 C (1 at 1.46, 1 at 1.47 and 1 at 1.49 Å) and 1 Li at 2.06 Å", "H1, H2, H3, H4, H5, H6, H7, H8, H9, H10, H11, H12, H13, H14, H15, H16, H17 and H18": "1 C at 1.08 to 1.11 Å"}, "shortest_distances_of_other_pairs_Å": {"Li–Li": 2.38, "Li–Fe": 2.79}, "lowest_mixture_of_other_formulas": [{"formula": "CH4", "space_group": "I-43m", "share_of_atoms": 0.625, "formation_energy_eV_per_atom": -0.258, "structure_is_from": "the Materials Project"}, {"formula": "C", "share_of_atoms": 0.278}, {"formula": "Li2CN2", "space_group": "I4/mmm", "share_of_atoms": 0.069, "formation_energy_eV_per_atom": -0.778, "structure_is_from": "the Materials Project"}, {"formula": "Fe", "share_of_atoms": 0.028}], "energy_above_that_mixture_meV_per_atom": 184}, "measured": ["Measured at 198 K: a = 7.444 Å, b = 9.299 Å, c = 9.960 Å, α = 95.32°, β = 108.51° and γ = 102.23° (Chen et al., Organometallics, 2008; COD 4071491). The relaxed volume is 5.8% smaller. In the measured cell, the relaxed fractional coordinates put every atom but H within 0.07 Å of its measured place, and every H within 0.25 Å. A measured place of H is often rough, above all where it was found with X-rays, which hardly see H and put it too near the atom that it is bonded to."], "notes_on_the_results": {"notes": ["DFT reaches this structure both by itself and after a learned potential has taken the relaxation's first steps. No distortion of lower symmetry was looked for, except any that an order of spins or orbitals brings, so the crystal may be unstable against one.", "Its volume ends 6% smaller than in the measured structure from which it began. The calculation leaves out thermal and zero-point expansion.", "The strongest bonds, judged by their lengths, form separate Li₂Fe₂C₃₀N₂H₃₆ groups, and the shortest contact between those is H–H at 2.22 Å. Between atoms other than H it is C–C at 3.36 Å.", "The formation energy is relative to bcc Li, ferromagnetic bcc Fe, graphite, N₂ molecules and H₂ molecules.", "No moments survive from a start with parallel spins.", "The band gap is direct, at a point near k = (0.47, 0.37, −0.28). The valence bands are as high at the zone-boundary point k = (0, 0, 0.5), to within 0.01 eV. Here k is in the reciprocal axes of the conventional cell."]}, "run_times": {"relaxation_and_ground_state": ["The learned potential PET-OMat, first guess at the structure, which DFT may not use (72 atoms): 65 s on 4 vCPUs (AMD EPYC).", "r²SCAN+rVV10 single point, 2 runs (72 atoms, 18 k-points, spin-polarised): 33 to 35 s each on 16 vCPUs (Intel Xeon).", "r²SCAN+rVV10 relaxation, 4 runs (72 atoms): from 21 s (18 k-points, 2 steps) to 80 s (18 k-points, 15 steps) on 16 vCPUs (Intel Xeon), summing to 3.2 min.", "r²SCAN+rVV10 single point with band energies, 2 runs (72 atoms, 18 k-points): 16 s (bands at 77 k-points) and 28 s (bands at 31 k-points) on 16 vCPUs.", "Together these used 86 vCPU-minutes."]}}